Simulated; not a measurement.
{"formula": "Ba3Ti3O8", "space_group": "P-1", "property": "pair of antisites", "of": {"defect": "Ba and Ti on each other's sites", "charge": 0}, "method": {"name": "r²SCAN+U (U = 1.4 eV on Ti) supercell, relaxed in a fixed cell", "program": "dft", "known_error": "It wasn't checked against measurement; in our tests larger cells changed it by up to 0.52 eV, and may change it by more where the two atoms aren't neighbours or leave their sites."}, "notes": ["Only the neutral defect was calculated, though in a crystal with a gap a charged one may cost less.", "An element's sites are numbered in the order in which the structure lists them.", "The remaining notes are on the crystal's structure and ground state.", "r²SCAN+U can choose the wrong magnetic order, or give one to a crystal that really has none.", "A U can give moments to a compound with one d electron that really has none, as it does the metal SrVO₃, and VO₂, whose ions really pair.", "With a U, an order of the d orbitals can distort a crystal far more than it really does."], "caution": "Some of these results are doubtful; see the notes after them.", "values": {"energy_to_exchange_two_nearby_atoms_eV": null}, "structure": {"cell": {"a": 5.642, "b": 5.744, "c": 6.998, "alpha": 87.88, "beta": 89.24, "gamma": 61.1}, "sites": [["Ba", "1a", 0, 0, 0], ["Ba", "2i", 0.3364, 0.3288, 0.6694], ["Ti", "1b", 0, 0, 0.5], ["Ti", "2i", 0.3194, 0.3631, 0.1847], ["O", "1c", 0, 0.5, 0], ["O", "1e", 0.5, 0.5, 0], ["O", "2i", 0.1682, 0.6586, 0.335], ["O", "2i", 0.1685, 0.161, 0.3252], ["O", "2i", 0.3476, 0.8353, 0.6795]], "relaxed_in": "r²SCAN+U (U = 1.4 eV on Ti)", "starting_structure": "a calculated one from the Materials Project"}, "ground_state": {"method": "r²SCAN+U", "program": "dft", "energy_above_hull_meV_per_atom": 23, "magnetic_order": "antiferromagnetic"}, "notes_on_the_results": {"notes": ["Those differ slightly, which adds to the error of any difference between the runs, and can by itself fail a check.", "Its energy isn't settled. With both atoms back on their own sites, the supercell doesn't return to the crystal's state, but stays 0.20 eV above it. It changes the moments of atoms over 5.0 Å away by up to 0.6 μB, so the supercell has left the crystal's magnetic state. In a supercell of 112 atoms that repeats every 11.6 Å, the calculation gave 3.16 eV for the exchange of Ba1–Ti1 (3.50 Å). Relaxed again without the swap, the supercell stays 0.20 eV above the undistorted crystal, so the swap is set against the undistorted one, with only 0.05 eV taken off for that. A lone swap's energy in this crystal may be very different, so nothing here counts as a value. A learned potential (PET-OMat) gave DFT its first guess.", "The remaining notes are on the crystal's structure and ground state.", "The crystal's relaxation began in space group C2/m with 14 atoms in the primitive cell, and didn't keep that symmetry.", "The lowest calculated mixture of competing phases rests on the fitted energy of Ti, with which that metal's compounds are usually off by 0.1 eV for each of its atoms, and seldom by over 0.3. Alloys and other metal-rich compounds of Ti are left out in r²SCAN+U, and one of them might lower the mixture."]}, "run_times": {"this_property": ["The learned potential PET-OMat, relaxations of a supercell with an antisite pair (112 atoms, 9 defect positions): 2.6 min on 16 vCPUs (AMD EPYC).", "r²SCAN+U relaxation in a fixed cell, 8 runs (112 atoms, 8 k-points, spin-polarised): from 4.5 min (7 steps) to 15 min (14 steps) on 16 vCPUs (AMD EPYC), summing to 76 min.", "r²SCAN+U single point, 7 runs (spin-polarised): from 19 s (28 atoms, 32 k-points) to 16 min (112 atoms, 36 k-points) on 16 vCPUs (AMD EPYC), summing to 41 min.", "r²SCAN+U relaxation in a fixed cell (112 atoms, 8 k-points, spin-polarised, 17 steps): 2.1 h on 16 vCPUs (AMD EPYC).", "r²SCAN+U relaxation in a fixed cell (112 atoms, 8 k-points, spin-polarised, 13 steps): 5.4 h on 32 vCPUs (AMD EPYC).", "r²SCAN+U single point, 4 runs (112 atoms, 8 k-points, spin-polarised): 11 to 19 min each on 16 vCPUs (AMD EPYC), summing to 56 min.", "r²SCAN+U relaxation in a fixed cell, with its SCF unconverged (112 atoms, 8 k-points, spin-polarised): 37 min on 16 vCPUs (AMD EPYC).", "Together these used 265 vCPU-hours.", "Its runs, timed or not, include those on the perfect crystal."]}}